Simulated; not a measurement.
{"formula": "C9H5ClN2OS", "space_group": "P-1", "property": "relaxed structure and formation energy", "method": {"name": "r²SCAN+rVV10", "program": "dft", "known_error": "On molecular and organic crystals with hydrogen in our tests, none with a Hubbard U, it put 14 formation energies 0.1 eV per atom below their measured enthalpies, and made volumes 5% too small, on average. Its competing phases and elements may have used any of our builds. Put on one zero, their energies agreed within 0.13 meV per atom in nine of ten, but about one magnetic run in fifty ended in another state."}, "notes": ["The hull is built from a list of measured and predicted phases of these elements, in the same method. Most of those were relaxed by a learned potential and then loosely by DFT, which in a few left the potential's cell as it was.", "The formation energy leaves out zero-point energy, which matters with so much hydrogen.", "The cohesive energy is relative to free atoms, and not to free molecules.", "An organic compound can lie far above the hull and still keep, since its bonds change only over high barriers.", "The groups are judged by their atoms' distances, and leave out bonds to metals.", "A label such as C1 counts that element's sites, in the structure's order.", "The formation energy is relative to graphite, H₂ molecules, O₂ molecules, N₂ molecules, orthorhombic S₈ and Cl₂ molecules.", "Our list of phases has no other structure of this formula, so none was compared.", "In a crystal of molecules, the gap in r²SCAN+rVV10 was typically 35 to 45% narrower than by G₀W₀ in our tests."], "structure": {"cell": {"a": 4.429, "b": 9.115, "c": 11.934, "alpha": 110.66, "beta": 95.78, "gamma": 94.18}, "sites": [["C", "2i", 0.043, 0.2591, 0.4704], ["C", "2i", 0.0833, 0.2732, 0.8655], ["C", "2i", 0.0977, 0.3335, 0.389], ["C", "2i", 0.079, 0.7153, 0.7239], ["C", "2i", 0.117, 0.6095, 0.1379], ["C", "2i", 0.1846, 0.8656, 0.5542], ["C", "2i", 0.3021, 0.8396, 0.7481], ["C", "2i", 0.332, 0.9714, 0.1727], ["C", "2i", 0.3578, 0.9152, 0.6675], ["H", "2i", 0.0403, 0.6577, 0.7872], ["H", "2i", 0.1147, 0.1993, 0.7741], ["H", "2i", 0.2248, 0.9192, 0.4884], ["H", "2i", 0.2788, 0.4302, 0.4139], ["H", "2i", 0.3036, 0.3328, 0.9168], ["O", "2i", 0.4938, 0.087, 0.1482], ["N", "2i", 0.2777, 0.5146, 0.1361], ["N", "2i", 0.4045, 0.9633, 0.2781], ["S", "2i", 0.0609, 0.8493, 0.0556], ["Cl", "2i", 0.2754, 0.3257, 0.6091]], "relaxed_in": "r²SCAN+rVV10", "before_relaxation": {"source": "a measured one from the Crystallography Open Database", "space_group": "P-1", "cell": {"a": 4.595, "b": 9.384, "c": 12.059, "alpha": 110.13, "beta": 95.32, "gamma": 95.97}, "sites": [["C", "2i", 0.043, 0.257, 0.4633], ["C", "2i", 0.073, 0.272, 0.8603], ["C", "2i", 0.089, 0.3285, 0.3818], ["C", "2i", 0.092, 0.7197, 0.7267], ["C", "2i", 0.122, 0.614, 0.1411], ["C", "2i", 0.182, 0.867, 0.5598], ["C", "2i", 0.307, 0.8429, 0.7487], ["C", "2i", 0.332, 0.9698, 0.1761], ["C", "2i", 0.354, 0.9151, 0.6686], ["H", "2i", 0.0679, 0.6703, 0.7827], ["H", "2i", 0.0873, 0.2106, 0.7804], ["H", "2i", 0.2124, 0.9149, 0.5032], ["H", "2i", 0.2448, 0.4113, 0.4006], ["H", "2i", 0.2632, 0.3245, 0.8995], ["O", "2i", 0.488, 0.0838, 0.15], ["N", "2i", 0.269, 0.5251, 0.14], ["N", "2i", 0.41, 0.9638, 0.2797], ["S", "2i", 0.0619, 0.8508, 0.0632], ["Cl", "2i", 0.2725, 0.3247, 0.5981]]}}, "values": {"formation_energy_eV_per_atom": -0.012, "energy_above_hull_meV_per_atom": 361, "cohesive_energy_eV_per_atom": 5.16, "band_gap_eV": 3.49, "gap_is_direct": false, "least_direct_gap_eV": 3.54, "density_g_per_cm3": 1.67, "volume_Å3_per_atom": 11.72, "magnetic_order": "none", "covalent_groups_of_non_metals_per_formula_unit": {"C9H5ClN2OS": 1}, "dimensions_of_bonding": 0, "is_polar": false, "nearest_neighbours_Å": {"C–H": 1.08, "C–N": 1.16, "C–O": 1.36, "C–C": 1.38, "C–S": 1.73, "C–Cl": 1.74}, "neighbours": {"C1": "2 C at 1.39 and 1.40 Å (123° apart) and 1 Cl at 1.74 Å", "C2": "2 H at 1.09 Å (110° apart), 1 C at 1.45 Å and 1 S at 1.82 Å (C–C–S 112°)", "C3, C4 and C6": "1 H at 1.08 Å and 2 C at 1.38 to 1.40 Å (C–C–C 116 to 121°)", "C5": "1 N at 1.16 Å and 1 C at 1.45 Å (N–C–C 177°)", "C7": "2 C at 1.38 and 1.40 Å and 1 O at 1.38 Å", "C8": "1 N at 1.30 Å, 1 O at 1.36 Å (N–C–O 117°) and 1 S at 1.73 Å", "C9": "2 C at 1.39 and 1.40 Å and 1 N at 1.39 Å", "H1, H2, H3, H4 and H5": "1 C at 1.08 to 1.09 Å", "O": "2 C at 1.36 and 1.38 Å (103° apart)", "N1": "1 C at 1.16 Å", "N2": "2 C at 1.30 and 1.39 Å (104° apart)", "S": "2 C at 1.73 and 1.82 Å (97° apart)", "Cl": "1 C at 1.74 Å"}, "lowest_mixture_of_other_formulas": [{"formula": "C", "share_of_atoms": 0.421}, {"formula": "NH4Cl", "space_group": "P-43m", "share_of_atoms": 0.316, "formation_energy_eV_per_atom": -0.706, "structure_is_from": "the Materials Project"}, {"formula": "C3H3O3N3", "space_group": "C2/c", "share_of_atoms": 0.21, "formation_energy_eV_per_atom": -0.711, "structure_is_from": "the Materials Project"}, {"formula": "S", "share_of_atoms": 0.053}], "energy_above_that_mixture_meV_per_atom": 361}, "measured": ["Measured at an unlisted temperature: a = 4.595 Å, b = 9.384 Å, c = 12.059 Å, α = 110.13°, β = 95.32° and γ = 95.97° (Acta Crystallographica C, 1994; COD 2009746). The relaxed volume is 7.4% smaller. In the measured cell, the relaxed fractional coordinates put every atom but H within 0.13 Å of its measured place, and every H within 0.25 Å. A measured place of H is often rough, above all where it was found with X-rays, which hardly see H and put it too near the atom that it is bonded to. One C atom's nearest N in the measured crystal lies at 1.12 Å, and in the relaxed one those two lie 1.16 Å apart. Either the calculation or the measurement may be at fault, since published coordinates are often much less sure than the cell.", "Measured: volume 12.66 Å³/atom (diffraction)."], "notes_on_the_results": {"notes": ["DFT reaches this structure both by itself and after a learned potential has taken the relaxation's first steps. No distortion of lower symmetry was looked for, except any that an order of spins or orbitals brings, so the crystal may be unstable against one.", "Its volume ends 7% smaller than in the measured structure from which it began. The calculation leaves out thermal and zero-point expansion.", "The strongest bonds, judged by their lengths, form separate C₉H₅ON₂SCl groups, and the shortest contact between those is H–N at 2.50 Å. Between atoms other than H it is C–N at 3.19 Å.", "No moments survive from a start with parallel spins.", "The band gap is indirect, from the zone-boundary point k = (0.5, 0, −0.5) to a point near k = (0.03, 0.21, 0.06). The least direct gap lies at the zone-boundary point k = (0.5, 0, −0.5). Here k is in the reciprocal axes of the conventional cell."]}, "run_times": {"relaxation_and_ground_state": ["The learned potential PET-MAD, first guess at the structure, which DFT may not use (38 atoms): 3.1 min on 4 vCPUs (AMD EPYC).", "r²SCAN+rVV10 single point, 2 runs (38 atoms, 24 k-points, spin-polarised): 12 to 14 s each on 16 vCPUs (AMD EPYC).", "r²SCAN+rVV10 relaxation, 5 runs (38 atoms): from 9 s (30 k-points, 2 steps) to 29 s (24 k-points, 14 steps) on 16 vCPUs (AMD EPYC), summing to 92 s.", "r²SCAN+rVV10 single point with band energies, 3 runs (38 atoms, 30 k-points): from 9 s (bands at 15 k-points) to 34 s (bands at 108 k-points) on 16 vCPUs (AMD EPYC), summing to 57 s.", "Together these used 59 vCPU-minutes."]}}